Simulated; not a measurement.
{"formula": "MnCr2TeO8", "space_group": "Cmmm", "property": "electric field gradients and quadrupole couplings", "method": {"name": "r²SCAN+U (U = 1.7 eV on Mn and 1 eV on Cr)", "program": "dft", "known_error": "In our tests on 74 crystals, none a known magnet or with a U, 83 quadrupole couplings lay typically 10% from the measured ones, but small ones can be far off, and in four salts with nearly degenerate d orbitals Fe's Mössbauer splittings were mostly 1.6 to 3 times too large."}, "notes": ["The gradients are for atoms at rest. Vzz is the tensor's principal value of largest size. A coupling is the size of eQVzz/h, for the isotope's tabulated quadrupole moment Q (Stone, IAEA, INDC(NDS)-0833, 2021). A site's number counts its element's sites in the structure's order.", "Spin–orbit coupling is left out, which can move the gradients at and beside Te. In our tests it moved some heavy elements' by next to nothing, and Bi's in Bi₂Se₃ by over half.", "The gradients are those of the magnetic state, whose order, uneven filling of the orbitals or slight distortion can give a site a gradient or an asymmetry that the structure's symmetry forbids. Where it makes a site's atoms differ, the largest is given. An NQR line leaves out the hyperfine field of that order, which would split it.", "The remaining notes are on the crystal's structure and ground state.", "In our tests on oxides, the gap in r²SCAN with a U missed measured ones by 0.5 eV on average, and was about as often too wide as too narrow.", "r²SCAN+U can choose the wrong magnetic order, or give one to a crystal that really has none."], "caution": "Some of these results are doubtful; see the notes after them.", "structure": {"cell": {"a": 6.288, "b": 6.47, "c": 5.986}, "sites": [["Mn", "2a", 0, 0, 0], ["Cr", "4l", 0, 0.5, 0.2406], ["Te", "2d", 0, 0, 0.5], ["O", "4g", 0.2971, 0, 0], ["O", "4h", 0.302, 0, 0.5], ["O", "8n", 0, 0.1908, 0.2499]], "relaxed_in": "r²SCAN+U (U = 1.7 eV on Mn and 1 eV on Cr)", "starting_structure": "a calculated one from the Alexandria database"}, "values": {"sites": {"Mn": {"Vzz_1e21_V_per_m2": -7.77, "asymmetry": 0.09, "Vzz_axis": "along a (towards a neighbouring O)", "isotope": "55Mn", "quadrupole_coupling_size_MHz": 62.0, "highest_NQR_line_MHz": 18.6}, "Cr": {"Vzz_1e21_V_per_m2": 2.69, "asymmetry": 0.51, "isotope": "53Cr", "quadrupole_coupling_size_MHz": 9.75, "highest_NQR_line_MHz": 5.08}, "Te": {"Vzz_1e21_V_per_m2": -7.6, "asymmetry": 0.75}, "O1": {"Vzz_1e21_V_per_m2": -7.92, "asymmetry": 0.89, "isotope": "17O", "quadrupole_coupling_size_MHz": 4.91, "highest_NQR_line_MHz": 1.32}, "O2": {"Vzz_1e21_V_per_m2": 11.7, "asymmetry": 0.69, "isotope": "17O", "quadrupole_coupling_size_MHz": 7.26, "highest_NQR_line_MHz": 2.02}, "O3": {"Vzz_1e21_V_per_m2": -13.5, "asymmetry": 0.56, "isotope": "17O", "quadrupole_coupling_size_MHz": 8.37, "highest_NQR_line_MHz": 2.38}}}, "ground_state": {"method": "r²SCAN+U", "program": "dft", "energy_above_hull_meV_per_atom": 36, "magnetic_order": "antiferromagnetic"}, "notes_on_the_results": {"notes": ["By Löwdin's projections, Mn's d orbitals hold 4.94 electrons, and dxy + dx²−y² − (dxz + dyz)/2 − dz² is −0.15, with z along the axis of Vzz. These counts move charge from anions to cations, so they compare only between sites with like neighbours, and to about 0.03 electron. A positive imbalance makes Vzz more positive, but uneven p orbitals, which aren't counted, often outweigh it.", "Where the asymmetry is near 1, Vzz's sign and axis say little.", "The remaining notes are on the crystal's structure and ground state.", "In rougher runs, whose k-points may differ, another magnetic order has nearly the lowest one's energy, and a gap in r²SCAN+U that is about 0.3 eV wider.", "The electrons with a U may settle in several states, and this is the lowest that a search found in this cell."]}, "run_times": {"this_property": ["r²SCAN+U single point with electric field gradients (24 atoms, 144 k-points, spin-polarised): 22 s on 16 vCPUs (AMD EPYC).", "r²SCAN+U single point (24 atoms, 144 k-points, spin-polarised): 26 s on 16 vCPUs (AMD EPYC).", "Together these used 13 vCPU-minutes."]}}